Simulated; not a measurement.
{"formula": "NiGe2", "space_group": "Pnnm", "property": "relaxed structure and formation energy", "method": {"name": "r²SCAN", "program": "dft", "known_error": "On alloys and other crystals with few anions or none in our tests, it missed measured formation enthalpies by 0.05 eV per atom and volumes by 1.5% on average. Its competing phases and elements may have used any of our builds. Put on one zero, their energies agreed within 0.13 meV per atom in nine of ten, but about one magnetic run in fifty ended in another state."}, "notes": ["A learned potential took the relaxation's first steps, and DFT finished it. No distortion of lower symmetry was looked for, except any that an order of spins or orbitals brings, so the crystal may be unstable against one.", "The hull is built from a list of measured and predicted phases of these elements, in the same method. Most of those were relaxed by a learned potential and then loosely by DFT, which in a few left the potential's cell as it was.", "In our tests the cohesive energies of 22 transition metals missed by 0.4 eV per atom on average, and a compound carries its elements' errors in proportion.", "The states at the Fermi level are averaged over about 0.1 eV.", "The formation energy is relative to ferromagnetic fcc Ni and diamond Ge."], "caution": "Some of these results are doubtful; see the notes after them.", "structure": {"cell": {"a": 5.683, "b": 5.793, "c": 2.793}, "sites": [["Ni", "2a", 0, 0, 0], ["Ge", "4g", 0.1836, 0.3754, 0]], "relaxed_in": "r²SCAN", "before_relaxation": {"source": "a calculated one from the Alexandria database", "space_group": "Pnnm", "cell": {"a": 5.775, "b": 5.815, "c": 2.82}, "sites": [["Ni", "2a", 0, 0, 0], ["Ge", "4g", 0.1844, 0.3747, 0]]}}, "values": {"formation_energy_eV_per_atom": -0.067, "energy_above_hull_meV_per_atom": 109, "cohesive_energy_eV_per_atom": 4.2, "band_gap_eV": 0.0, "states_at_fermi_level_per_eV_per_atom": 0.35, "unenhanced_sommerfeld_coefficient_mJ_per_K2_per_mol_of_atoms": 0.81, "density_g_per_cm3": 7.37, "volume_Å3_per_atom": 15.33, "magnetic_order": "none", "dimensions_of_bonding": 3, "is_polar": false, "nearest_neighbours_Å": {"Ni–Ge": 2.39}, "neighbours": {"Ni": "6 Ge (4 at 2.39 and 2 at 2.41 Å) and 2 Ni at 2.79 Å", "Ge": "3 Ni (2 at 2.39 and 1 at 2.41 Å) and 3 Ge (1 at 2.54 and 2 at 2.79 Å)"}, "lowest_mixture_of_other_formulas": [{"formula": "NiGe", "space_group": "Pnma", "share_of_atoms": 0.667, "formation_energy_eV_per_atom": -0.263, "structure_is_from": "the Materials Project"}, {"formula": "Ge", "share_of_atoms": 0.333}], "energy_above_that_mixture_meV_per_atom": 109}, "notes_on_the_results": {"notes": ["Another structure of this formula, one built by analogy with a form of NiSi₂, in space group Fm-3m, lies 46 meV per atom below the crystal. That structure has a formation energy of −0.113 eV per atom and 15.3 Å³ per atom, and is listed with 3 atoms in its primitive cell. On its own mesh of k-points, that structure's gap is zero in r²SCAN.", "Another structure of this formula, one from the Materials Project in space group Cmce, lies 20 meV per atom below the crystal.", "The relaxed crystal is itself among the listed phases, one built by analogy with a form of PtGe₂.", "No lower state came from starting with parallel spins."]}, "run_times": {"relaxation_and_ground_state": ["The learned potential PET-OMat, first guess at the structure, which DFT may not use (6 atoms): 8 s on 4 vCPUs (AMD EPYC).", "r²SCAN single point, 5 runs (6 atoms): from 8 s (90 k-points, spin-polarised) to 19 s (936 k-points) on 4 vCPUs (Intel Xeon), summing to 61 s.", "r²SCAN relaxation (6 atoms, 400 k-points, 6 steps): 14 s on 4 vCPUs (Intel Xeon).", "r²SCAN relaxation (6 atoms, 936 k-points, 4 steps): 11 s on 16 vCPUs (AMD EPYC).", "r²SCAN single point with band energies (6 atoms, 500 k-points, bands at 389 k-points): 8 s on 16 vCPUs (AMD EPYC).", "Together these used 11 vCPU-minutes."]}}